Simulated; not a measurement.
{"title": "HF replacing OH on (*GeH)(*Si)₂Si(OH), with a second HF as the proton's relay, on Si₀.₅Ge₀.₅(100), with OH on each dimer's Si and H on its Ge, on alternate sides of the row, at site 6", "sort": "exchange of an end group", "process": "chemical etching, by neutral molecules or atoms in a vacuum, with no ions, light or solvent", "equation": "(*GeH)(*Si)₂Si(OH) + HF(g) + HF(g) → (*GeH)(*Si)₂SiF + HF(g) + H₂O(g)", "notation": "A star marks an atom that is bound to the rest of the solid, a dot a dangling bond, and (g) one molecule or atom in the gas.", "surface": "Si₀.₅Ge₀.₅(100), with OH on each dimer's Si and H on its Ge, on alternate sides of the row.", "molecules": ["HF, hydrogen fluoride"], "series": [{"series": "A molecule breaks one of a surface atom's bonds (the etchant: HF; the surface: Si₀.₅Ge₀.₅(100), with OH on each dimer's Si and H on its Ge, on alternate sides of the row; the site: 6; the bond: to OH; the atom's end groups: (OH); the atom's bonds to the solid: 3)", "what_changes": "the proton's relay", "here": "HF"}, {"series": "A molecule breaks one of a surface atom's bonds (the etchant: HF; the proton's relay: HF; the atom's end groups: (OH); the atom's bonds to the solid: 3; the kind of bond: an end group's)", "what_changes": "the surface and its site", "here": "Si₀.₅Ge₀.₅(100), with OH on each dimer's Si and H on its Ge, on alternate sides of the row; site 6; (*GeH)(*Si)₂Si(OH); bond to OH"}], "method": {"slab": "The slab was cut from the bulk crystal, with 7 atomic layers and an H-capped back. The lowest 2 layers and their H are held. The best arrangements from annealing with the learned potential PET-MAD-S were at most 0.01 eV lower in DFT. For this record DFT relaxed all but the 32 held atoms of the slab's 84 (Ge₂₈Si₂₈H₂₄O₄), in a periodic cell of 11.07 by 11.07 Å at 90° (1.22 nm²) that is 27.5 Å high. The cell's sides and the held atoms' places were set beforehand, with our DFT code, another plane-wave PAW code.", "dft": "Plane-wave PAW DFT in VASP 6.6.1, with a cutoff of 500 eV, a 2×2 mesh of k-points shifted from Γ by 0.5 and 0.5 of a step, Gaussian smearing of 0.01 eV and a dipole correction. Each gas is one molecule in a box, at the same cutoff. The PAW datasets are VASP's F_GW_new, Ge_GW, H_GW, O_GW_new and Si, whose projectors are applied in real space on slabs. Structures were converged on r²SCAN+rVV10's own forces, to 0.03 eV/Å unless a doubt says otherwise, by our optimiser, in which a learned potential only chooses the next point. Each energy is then a single point from a fresh start, with its total moment held at a whole number. Where a closed shell on a slab had orbitals that polarise easily, or a narrow gap, a start with opposed moments was tried too, and a triplet if that won, if the gap was narrow or, in r²SCAN+rVV10, if one atom had filled and empty levels close together. A molecule with a small gap was tried at other total moments. Other methods began from r²SCAN+rVV10's moments, and on a slab kept an open shell's total. The lowest state is given, and that search can miss a lower one. The values in HSE06-D3(BJ), rev-vdW-DF2 and RPBE are such single points on r²SCAN+rVV10's structures, and not those methods' own minima or saddles. RPBE has no dispersion term, so can put a state that dispersion binds, as it does a large adsorbed molecule, far too high. Short launches in RPBE start each run, seed its spins, and print the charges of r²SCAN+rVV10's orbitals, which they then hold still. Their energies and forces, of which VASP can warn, aren't used. HSE06's exact exchange is on VASP's coarser grid (PRECFOCK = Fast), which by an estimate puts about 1% of such cases off by 0.02 to 0.05 eV, or over 10% of a small value.", "search": "Paths were searched with the potential PET-MAD (PET-MAD-S 1.6, learned from r²SCAN without spin), with D3(BJ) added. From 1 choice of reacting atoms it relaxed 179 poses with the bonds half made, tried to climb from 26 of them to saddles, and drove the bonds from 16 other starts, and found 42 paths, repeats included. 4 of the lowest paths were then tried in DFT. The record gives one that runs downhill from the gas if there is one, and otherwise the lowest, preferring those without side reactions. Each saddle has a negative curvature in DFT, and was followed down on both sides. A lower path, or another reaction altogether, may exist. Any barrier between the gas and the path's start wasn't searched for in DFT. Beside those counts, a second search from 40 new starts, with another learned potential, offered DFT one further path. The lowest product was also sought by a second search, from new starts. Adsorbed forms were then sought again, by 234 relaxations on PET-MAD, this time also keeping those in which a proton passes to a base. DFT relaxed 2 of the new forms, which gave the adsorbed complex.", "clusters": "A value “on a cluster” is the slab's in HSE06-D3(BJ), plus the named method's less HSE06-D3(BJ)'s on H12F2GeOSi3, which is cut from each structure around the reacting atoms, with H on its 8 cut bonds. A gas is its own cluster. Those runs are PySCF's, all-electron and scalar-relativistic (X2C), with density fitting and no counterpoise correction. The functionals are in x2c-TZVPPall with added diffuse functions, and the VV10 and rVV10 terms are evaluated on densities that were converged without them. CCSD(T) is on restricted Hartree–Fock orbitals in x2c-TZVPPall, with a frozen core, and without the empty natural orbitals that MP2 and HSE06 hardly fill. MP2 adds those orbitals and the step to x2c-QZVPPall with diffuse functions, without extrapolating. Whatever the cluster leaves out, such as most of a molecule's binding by dispersion, stays the hybrid's. As a test of the cut, the change from r²SCAN+rVV10 to HSE06-D3(BJ) in the barrier differs by 0.02 eV between cluster and slab, or 2% of that value. In six steps of deposition, ωB97M-V's values on a cluster lay a mean 0.07 eV (6%) from its values on the whole slab in our DFT code, mostly binding more, and 0.19 eV (25%) for one adsorption.", "zero_point_terms": "They are harmonic, from the vibrations of 11 atoms at and around the reacting bonds, with all the others held. DFT's are from central differences of 0.03 Å, which soften the turning of an X–H, so that a free H₂'s or HF's reads up to about 200i cm⁻¹. "}, "known_errors": ["Where 17 saddles from the same search were set against experiments, mostly for small molecules on silicon and metals, r²SCAN+rVV10's energy from the gas was off by 0.38 eV on average (70% of their mean size), and too low in 16. Against seven measured activation energies of eliminations from silanes, halodisilanes and germanes in the gas, r²SCAN+rVV10 with zero-point terms was off by 0.18 eV on average (8%), and missed our mark on the changes between like reactions (0.28 eV off, or about 100% of their mean size). On those molecules ωB97M-V (7%) and CCSD(T) (5%) met our marks. The highest step of one atom's removal didn't predict the measured activation energies of eight whole etches of Si and SiO₂, and missed our mark. Three of those, all by halogens or their atoms, had a stage for which no path to a stable product was found, and the other five were off by 0.8 eV on average (about 80%). These checks, and any counts of repeated searches, are from calculations in our DFT code, another code. The quickest 26 of 28 steps that were searched afresh in both codes had the same sort of outcome, though in one a search found only a part of the path. Their r²SCAN+rVV10 barriers and other energies differed by a mean 0.018 eV (under 2%), and by at most 0.05 eV but for two reaction energies (0.13 and 0.28 eV), whose searches probably found different products. The other 2 weren't compared.", "In a random 44 steps with a whole barrier, a harder search from another seed moved that by a mean 0.04 eV (3%), and lowered no highest saddle by over 0.05 eV, but in two it found only a barrier 0.3 or 0.5 eV (5 or 48%) higher. Of eight with a partial or stray path, it lowered one by 1.05 eV (75% of those barriers' mean). Of 11 with no barrier, it gave a saddle in one. ", "Energies are electronic ones, extrapolated to no smearing, with no zero-point, thermal or entropy terms and no spin–orbit coupling. They hold for this slab and coverage, and the slab's size wasn't varied for this case.", "A lower adsorbed form may still lie nearby. "], "doubts": ["The alloy is one random arrangement, with each layer half Ge and every dimer Si–Ge, whereas Ge gathers at a real face."], "reacting_bonds": {"mechanism_searched": "The reacting Si atom gains F, and the O atom from which it parts gains H. The proton goes by way of a second HF, which takes it and gives up one of its own.", "site_and_mechanism": "by a relay", "bonds_to_form": ["Si55–F85", "F87–H86", "O82–H88"], "bonds_to_break": ["F85–H86", "F87–H88", "Si55–O82"]}, "outcome": "One saddle was found on the path. The step's largest rise is from the adsorbed complex to the products apart.", "values": [{"quantity": "barrier", "definition": "The energy of the saddle less that of the adsorbed complex. The path itself starts 0.26 eV above the latter, and no barrier between those two was calculated.", "eV": {"r²SCAN+rVV10": 0.91, "CCSD(T) on a cluster": 1.17, "HSE06-D3(BJ)": 1.03, "rev-vdW-DF2": 0.86, "RPBE": 1.04, "ωB97M-V on a cluster": 1.01}, "agreement": "The slab's 3 methods with dispersion span 0.17 eV, or 19% of r²SCAN+rVV10's value.", "zero_point_term_to_add_eV": {"r²SCAN+rVV10": -0.02}}, {"quantity": "saddle's energy from the gas", "definition": "The energy of the saddle less that of the reactants apart. It's negative where the saddle lies below the gas's level.", "eV": {"r²SCAN+rVV10": -0.55, "CCSD(T) on a cluster": -0.09, "HSE06-D3(BJ)": -0.29, "rev-vdW-DF2": -0.53, "RPBE": 0.36, "ωB97M-V on a cluster": -0.31}, "agreement": "The slab's 3 methods with dispersion agree on the sign, and span 0.26 eV, or 47% of r²SCAN+rVV10's value. RPBE, without dispersion, has the opposite sign to r²SCAN+rVV10.", "zero_point_term_to_add_eV": {"r²SCAN+rVV10": 0.14}}, {"quantity": "reverse barrier", "definition": "The energy of the saddle less that of the path's end.", "eV": {"r²SCAN+rVV10": 0.71, "CCSD(T) on a cluster": 1.01, "HSE06-D3(BJ)": 0.82, "rev-vdW-DF2": 0.62, "RPBE": 0.97, "ωB97M-V on a cluster": 0.85}, "agreement": "The slab's 3 methods with dispersion span 0.20 eV, or 28% of r²SCAN+rVV10's value.", "zero_point_term_to_add_eV": {"r²SCAN+rVV10": -0.03}}, {"quantity": "largest rise", "definition": "Each method's own largest rise from one state to a later one, between the reactants and the products, among the states that it calculated. In r²SCAN+rVV10 it's from the adsorbed complex to the products apart.", "eV": {"r²SCAN+rVV10": 1.06, "CCSD(T) on a cluster": 1.17, "HSE06-D3(BJ)": 1.03, "rev-vdW-DF2": 1.01, "RPBE": 1.04, "ωB97M-V on a cluster": 1.01}, "agreement": "The slab's 3 methods with dispersion span 0.05 eV, or 5% of r²SCAN+rVV10's value.", "zero_point_term_to_add_eV": {"r²SCAN+rVV10": -0.14}}, {"quantity": "adsorption energy", "definition": "The energy of the adsorbed complex less that of the reactants apart. It's negative where the gas binds, before it reacts. Only places near the reacting sites were searched.", "eV": {"r²SCAN+rVV10": -1.46, "CCSD(T) on a cluster": -1.26, "HSE06-D3(BJ)": -1.32, "rev-vdW-DF2": -1.39, "RPBE": -0.68, "ωB97M-V on a cluster": -1.31}, "agreement": "The slab's 3 methods with dispersion agree on the sign, and span 0.14 eV, or 10% of r²SCAN+rVV10's value. RPBE, without dispersion, has the same sign as r²SCAN+rVV10.", "zero_point_term_to_add_eV": {"r²SCAN+rVV10": 0.16}}, {"quantity": "reaction energy", "definition": "The energy of the products apart less that of the reactants apart. It's negative where the step releases energy. The surface after was relaxed from this path's end, and may not be in its lowest form.", "eV": {"r²SCAN+rVV10": -0.4, "CCSD(T) on a cluster": -0.38, "HSE06-D3(BJ)": -0.36, "rev-vdW-DF2": -0.38, "RPBE": -0.45, "ωB97M-V on a cluster": -0.39}, "agreement": "The slab's 3 methods with dispersion agree on the sign, and span 0.04 eV, or 10% of r²SCAN+rVV10's value. RPBE, without dispersion, has the same sign as r²SCAN+rVV10.", "zero_point_term_to_add_eV": {"r²SCAN+rVV10": 0.03}}, {"quantity": "reaction energy before anything leaves", "definition": "The energy of the path's end less that of the reactants apart.", "eV": {"r²SCAN+rVV10": -1.26, "CCSD(T) on a cluster": -1.1, "HSE06-D3(BJ)": -1.11, "rev-vdW-DF2": -1.14, "RPBE": -0.61, "ωB97M-V on a cluster": -1.16}, "agreement": "The slab's 3 methods with dispersion agree on the sign, and span 0.15 eV, or 12% of r²SCAN+rVV10's value. RPBE, without dispersion, has the same sign as r²SCAN+rVV10.", "zero_point_term_to_add_eV": {"r²SCAN+rVV10": 0.17}}, {"quantity": "desorption energy of what leaves", "definition": "The energy of the products apart less that of the path's end. It includes the surface's relaxation afterwards, and no barrier to it was searched for.", "eV": {"r²SCAN+rVV10": 0.86, "CCSD(T) on a cluster": 0.72, "HSE06-D3(BJ)": 0.75, "rev-vdW-DF2": 0.77, "RPBE": 0.16, "ωB97M-V on a cluster": 0.76}, "agreement": "The slab's 3 methods with dispersion agree on the sign, and span 0.11 eV, or 13% of r²SCAN+rVV10's value. RPBE, without dispersion, has the same sign as r²SCAN+rVV10.", "zero_point_term_to_add_eV": {"r²SCAN+rVV10": -0.14}}], "rate_constants": {"about": "log₁₀ of rates in s⁻¹ over one saddle at one site, by harmonic transition-state theory. Each takes its method's energies, and r²SCAN+rVV10's quantum vibrations of the atoms that the zero-point terms cover, with those under 50 cm⁻¹ raised to that. The spread is that of the methods with dispersion. It isn't the whole error, since tunnelling, other paths, anharmonic motion and the other atoms' entropy are left out. None is given where a barrier is too low for the theory, or from a molecule that the method binds by under 3kT. They haven't been checked against measurements, and aren't rates of growth or etching.", "tables": [{"of": "From the adsorbed complex over the saddle. The molecule can desorb instead, so this doesn't rank gases by how readily they react. The products lie above this saddle, so the whole step can be far slower.", "rates": [{"celsius": 25, "log10_per_second": {"r²SCAN+rVV10": -3.2, "CCSD(T) on a cluster": -7.6, "HSE06-D3(BJ)": -5.2, "rev-vdW-DF2": -2.3, "RPBE": -5.4, "ωB97M-V on a cluster": -4.8}, "spread_in_decades": 5.3}, {"celsius": 250, "log10_per_second": {"r²SCAN+rVV10": 3.1, "CCSD(T) on a cluster": 0.6, "HSE06-D3(BJ)": 2.0, "rev-vdW-DF2": 3.7, "RPBE": 1.9, "ωB97M-V on a cluster": 2.2}, "spread_in_decades": 3.1}, {"celsius": 600, "log10_per_second": {"r²SCAN+rVV10": 6.5, "CCSD(T) on a cluster": 5.0, "HSE06-D3(BJ)": 5.8, "rev-vdW-DF2": 6.8, "RPBE": 5.7, "ωB97M-V on a cluster": 5.9}, "spread_in_decades": 1.8}]}, {"of": "Backwards from the path's end over the saddle. The molecule can desorb instead, so this doesn't rank gases by how readily they react.", "rates": [{"celsius": 25, "log10_per_second": {"r²SCAN+rVV10": -0.2, "CCSD(T) on a cluster": -5.3, "HSE06-D3(BJ)": -2.0, "rev-vdW-DF2": 1.4, "RPBE": null, "ωB97M-V on a cluster": -2.5}, "spread_in_decades": 6.7}, {"celsius": 250, "log10_per_second": {"r²SCAN+rVV10": 4.3, "CCSD(T) on a cluster": 1.4, "HSE06-D3(BJ)": 3.3, "rev-vdW-DF2": 5.2, "RPBE": null, "ωB97M-V on a cluster": 3.0}, "spread_in_decades": 3.8}, {"celsius": 600, "log10_per_second": {"r²SCAN+rVV10": 6.6, "CCSD(T) on a cluster": 4.9, "HSE06-D3(BJ)": 6.0, "rev-vdW-DF2": 7.1, "RPBE": null, "ωB97M-V on a cluster": 5.8}, "spread_in_decades": 2.2}]}]}, "notes": ["A separate search over sites and conformers found no product of this equation alone that lies more than 0.05 eV below this path's."], "states": {"about": "All of these are r²SCAN+rVV10's, unless a key names another method. An atom's number is its place in the cell, and a bonded neighbour is any atom within about 1.3 times the sum of the covalent radii, which at a saddle can be a mere contact. Energies count from the surface before the step, with any arriving gas far away. An imaginary wavenumber is from DFT's curvature along a direction that the optimiser's model gave, so its size is roughly a lower limit. Stiff vibrations are the harmonic ones above 1300 cm⁻¹, of the atoms around the reacting bonds alone. A slab's gap and edges are those of the whole thin slab at its k-points, surface states and underside included, so they aren't the material's own. Those points omit Γ, so they can overstate even the slab's gap, and serve only to compare states. Where a molecule has no bound empty level, its LUMO is a state of its box. The dipole is the whole cell's, and is positive where its positive end is on top. Bader's charges are left out where their basins were doubtful, and on a slab with covalent bonds between like atoms, where their signs can mislead. Hirshfeld's are on another scale, and are usually several times smaller. ", "in_order": [{"state": "the surface before the step", "is": "a minimum", "lengths_Å": {"Si55–O82": 1.66}, "stiff_vibrations_per_cm": [2068, 3799], "bonded_neighbours_Å": {"Si55": "O82 1.66, Si47 2.35, Si48 2.36, Ge54 2.47", "O82": "H83 0.96, Si55 1.66"}, "hirshfeld_charges_e": {"Si55": 0.17, "O82": -0.3}, "gap_eV": {"r²SCAN+rVV10": 1.49, "HSE06-D3(BJ)": 1.89}, "band_edges_from_the_vacuum_eV": {"r²SCAN+rVV10": {"highest_filled": -4.73, "lowest_empty": -3.24}, "HSE06-D3(BJ)": {"highest_filled": -4.99, "lowest_empty": -3.1}}, "dipole_e_Å": 0.22}, {"state": "the first arriving gas", "is": "a molecule of HF", "lengths_Å": {"F85–H86": 0.92}, "stiff_vibrations_per_cm": [4055], "bonded_neighbours_Å": {"F85": "H86 0.92", "H86": "F85 0.92"}, "hirshfeld_charges_e": {"F85": -0.22, "H86": 0.22}, "homo_lumo_gap_eV": {"r²SCAN+rVV10": 9.72, "HSE06-D3(BJ)": 10.73}}, {"state": "the second arriving gas", "is": "a molecule of HF", "lengths_Å": {"F87–H88": 0.92}, "stiff_vibrations_per_cm": [4055], "bonded_neighbours_Å": {"F87": "H88 0.92", "H88": "F87 0.92"}, "hirshfeld_charges_e": {"F87": -0.22, "H88": 0.22}, "homo_lumo_gap_eV": {"r²SCAN+rVV10": 9.72, "HSE06-D3(BJ)": 10.73}}, {"state": "the adsorbed complex", "is": "a minimum off the path, the lowest that was found with the gas whole, which may lie at another site", "energy_eV": -1.46, "lengths_Å": {"F87–H86": 4.82, "F85–H86": 0.97, "F87–H88": 0.97, "H88–O82": 1.55, "H86–O76": 1.58}, "stiff_vibrations_per_cm": [2061, 2999, 3128, 3651], "bonded_neighbours_Å": {"O76": "H77 0.96, Si51 1.70", "O82": "H83 0.97, Si55 1.70", "F85": "H86 0.97", "H86": "F85 0.97", "F87": "H88 0.97", "H88": "F87 0.97"}, "hirshfeld_charges_e": {"O76": -0.24, "O82": -0.24, "F85": -0.2, "H86": 0.13, "F87": -0.19, "H88": 0.12}, "gap_eV": {"r²SCAN+rVV10": 1.46, "HSE06-D3(BJ)": 1.86}, "dipole_e_Å": 0.07}, {"state": "the path's start", "is": "a minimum", "energy_eV": -1.2, "lengths_Å": {"Si55–F85": 4.05, "F87–H86": 1.61, "O82–H88": 1.43, "F85–H86": 0.95, "F87–H88": 1.0, "Si55–O82": 1.71}, "stiff_vibrations_per_cm": [2079, 2601, 3414, 3770], "bonded_neighbours_Å": {"Si55": "O82 1.71, Si48 2.35, Si47 2.36, Ge54 2.45", "O82": "H83 0.96, Si55 1.71", "F85": "H86 0.95", "H86": "F85 0.95", "F87": "H88 1.00", "H88": "F87 1.00"}, "hirshfeld_charges_e": {"Si55": 0.16, "O82": -0.22, "F85": -0.18, "H86": 0.14, "F87": -0.18, "H88": 0.12}, "gap_eV": {"r²SCAN+rVV10": 1.48, "HSE06-D3(BJ)": 1.88}, "dipole_e_Å": 0.0}, {"state": "the saddle", "is": "a saddle", "energy_eV": -0.55, "lengths_Å": {"Si55–F85": 2.16, "F87–H86": 1.12, "O82–H88": 1.04, "F85–H86": 1.16, "F87–H88": 1.47, "Si55–O82": 1.86}, "angles_deg": {"H86–F85–Si55": 109, "O82–Si55–F85": 75, "F85–H86–F87": 163, "H88–F87–H86": 80, "F87–H88–O82": 159, "Si55–O82–H88": 114}, "imaginary_wavenumber_per_cm": 224, "stiff_vibrations_per_cm": [1424, 1751, 2012, 2602, 3704], "bonded_neighbours_Å": {"Si55": "O82 1.86, F85 2.16, Si48 2.34, Si47 2.35, Ge54 2.52", "O82": "H83 0.97, H88 1.04, Si55 1.86", "F85": "H86 1.16, Si55 2.16", "H86": "F87 1.12, F85 1.16", "F87": "H86 1.12", "H88": "O82 1.04"}, "hirshfeld_charges_e": {"Si55": 0.18, "O82": -0.14, "F85": -0.19, "H86": 0.1, "F87": -0.2, "H88": 0.14}, "gap_eV": {"r²SCAN+rVV10": 1.45, "HSE06-D3(BJ)": 1.85}, "dipole_e_Å": 0.2}, {"state": "the path's end", "is": "a minimum", "energy_eV": -1.26, "lengths_Å": {"Si55–F85": 1.65, "F87–H86": 0.94, "O82–H88": 0.96, "F85–H86": 1.65, "F87–H88": 3.19, "Si55–O82": 3.39}, "stiff_vibrations_per_cm": [1640, 2132, 3593, 3647, 3822], "bonded_neighbours_Å": {"Si55": "F85 1.65, Si47 2.35, Si48 2.36, Ge54 2.46", "O82": "H88 0.96, H83 0.97", "F85": "Si55 1.65", "H86": "F87 0.94", "F87": "H86 0.94", "H88": "O82 0.96"}, "hirshfeld_charges_e": {"Si55": 0.18, "O82": -0.28, "F85": -0.15, "H86": 0.15, "F87": -0.18, "H88": 0.14}, "gap_eV": {"r²SCAN+rVV10": 1.47, "HSE06-D3(BJ)": 1.88}, "dipole_e_Å": -0.01}, {"state": "the surface after the step", "is": "a minimum", "lengths_Å": {"Si55–F85": 1.62}, "stiff_vibrations_per_cm": [2098], "bonded_neighbours_Å": {"Si55": "F85 1.62, Si47 2.35, Si48 2.36, Ge54 2.46", "F85": "Si55 1.62"}, "hirshfeld_charges_e": {"Si55": 0.18, "F85": -0.2}, "gap_eV": {"r²SCAN+rVV10": 1.48, "HSE06-D3(BJ)": 1.88}, "band_edges_from_the_vacuum_eV": {"r²SCAN+rVV10": {"highest_filled": -4.99, "lowest_empty": -3.51}, "HSE06-D3(BJ)": {"highest_filled": -5.26, "lowest_empty": -3.37}}, "dipole_e_Å": 0.03}, {"state": "the first leaving gas", "is": "a molecule of HF", "lengths_Å": {"F87–H86": 0.92}, "stiff_vibrations_per_cm": [4057], "bonded_neighbours_Å": {"H86": "F87 0.92", "F87": "H86 0.92"}, "hirshfeld_charges_e": {"H86": 0.22, "F87": -0.22}, "homo_lumo_gap_eV": {"r²SCAN+rVV10": 9.71, "HSE06-D3(BJ)": 10.73}}, {"state": "the second leaving gas", "is": "a molecule of H₂O", "lengths_Å": {"O82–H88": 0.96}, "stiff_vibrations_per_cm": [1637, 3785, 3888], "bonded_neighbours_Å": {"O82": "H83 0.96, H88 0.96", "H88": "O82 0.96"}, "hirshfeld_charges_e": {"O82": -0.31, "H88": 0.15}, "homo_lumo_gap_eV": {"r²SCAN+rVV10": 7.19, "HSE06-D3(BJ)": 7.96}}]}, "structures": {"about": "Positions in Å of the reacting groups and the atoms that hold them, with the vacuum along +z. The minima and saddles are r²SCAN+rVV10's. The slab is periodic in its plane, so two bonded atoms may be printed a cell apart.", "the path's start": "Si47 -1.30 9.61 13.96; Si48 1.47 12.37 13.83; Ge54 2.31 8.83 15.10; Si55 0.57 10.55 15.03; O82 0.33 11.05 16.65; H83 0.11 10.35 17.28; F85 -2.82 11.42 17.06; H86 -2.23 12.16 17.14; F87 -0.89 13.06 17.20; H88 -0.31 12.28 17.00", "the saddle": "Si47 -1.32 9.58 13.95; Si48 1.49 12.39 13.77; Ge54 2.21 8.93 15.11; Si55 0.44 10.71 15.02; O82 0.61 11.08 16.83; H83 1.45 10.74 17.19; F85 -1.11 12.15 15.45; H86 -0.69 12.94 16.20; F87 -0.06 13.44 16.99; H88 0.46 12.07 17.07", "the path's end": "Si47 -1.30 9.60 13.93; Si48 1.46 12.38 13.83; Ge54 2.26 8.86 15.18; Si55 0.51 10.59 15.04; O82 2.68 10.98 17.62; H83 3.65 10.98 17.58; F85 0.00 11.16 16.51; H86 0.00 12.77 16.86; F87 0.07 13.70 17.02; H88 2.45 11.83 18.02"}, "run_times": ["search for the step's paths with the learned potential PET-MAD and D3(BJ) (88 atoms): 2,592 s on 16 vCPUs (AMD EPYC).", "starts for a second search with the learned potential PET-MAD and D3(BJ) (88 atoms): 391 s on 8 vCPUs (AMD EPYC).", "searches for saddles and their ends with a learned potential, and not DFT (88 atoms): 65 s on one shared H100.", "single points on a second search's paths with the learned potential PET-MAD and D3(BJ) (88 atoms): 73 s on 4 vCPUs (AMD EPYC).", "search for the lowest product with the learned potential PET-MAD and D3(BJ), 2 runs (86 to 88 atoms): 137 to 149 s each on 16 vCPUs (AMD EPYC).", "first guesses at the step's saddles with the learned potential PET-MAD and D3(BJ) (86 atoms): 191 s on 16 vCPUs (Intel Xeon).", "relaxations with a learned potential, and not DFT (83 atoms): 16 s on one shared H100.", "checks of the proposed structures with the learned potential PET-MAD and D3(BJ) (86 atoms): 29 s on 8 vCPUs (AMD EPYC).", "search for adsorbed complexes with the learned potential PET-MAD and D3(BJ), 2 runs (88 atoms): 503 to 526 s each on 16 vCPUs (Intel Xeon).", "single points of a molecule or a capped cluster in HSE06-D3(BJ), ωB97M-V, r²SCAN+rVV10, in a triple-zeta basis, in PySCF, 9 runs (2 to 19 atoms): 9 to 184 s each on 8 vCPUs (AMD EPYC, Intel Xeon).", "CCSD(T) of a molecule or a capped cluster in a triple-zeta basis, with MP2 in a quadruple-zeta one, in PySCF, 5 runs (2 to 15 atoms): 5 to 243 s each on 8 vCPUs (AMD EPYC, Intel Xeon).", "CCSD(T) of a molecule or a capped cluster in a triple-zeta basis, with MP2 in a quadruple-zeta one, in PySCF, 4 runs (19 atoms): 556 to 733 s each on 16 vCPUs (AMD EPYC, Intel Xeon)."]}